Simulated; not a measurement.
{"series": "β-hydride elimination, as the crystal changes (reaction: AsHC(CH₃)₃* → AsH* + H* + CH₂C(CH₃)₂(g); face: (001)-2×1; cover of the other sites: none; site: the two atoms of one dimer; other atom's group: H)", "what_changes": "the crystal", "about": "These values are gathered from the members' own records, and the series may have further members that aren't given here. A pair of members is compared in the methods that have both. The methods disagree on it if two put it in opposite orders, each by more than any stated margin, and it's otherwise too close to tell if one is within that margin. Signs are counted likewise. A percentage is null where the mean size is within the margin. Agreement between methods doesn't show that they're right.", "quantities": [{"quantity": "the barrier from the lowest earlier minimum on the surface to the saddle, in eV"}, {"quantity": "the largest rise on the whole way from the reactants to the products, any desorption included, in eV"}, {"quantity": "the reaction energy, in eV", "methods_and_checks": ["Plane-wave PAW DFT on slabs in the DFT code, with no zero-point terms. A learned potential proposed the structures, r²SCAN+rVV10 converged them, and any other method is a single point on those. Too few measurements were found to check this sort of step. Against 2 barriers to ethylene's leaving from ethyl groups on Si(001), with and without Ge, with zero-point terms added and the lowest of our mechanisms for each, r²SCAN+rVV10 was off by 0.06 eV on average (3% of their mean size), and too high in 1. On the same structures the error was 0.17 eV (9%) in HSE06-D3(BJ), 0.16 eV (8%) in rev-vdW-DF2, 0.59 eV (31%) in RPBE. Both references rest on desorption peaks with an assumed prefactor, and are uncertain by about 15%. RPBE has no dispersion term, so can put a state that dispersion binds, as it does a large adsorbed molecule, far too high. The methods' agreement is therefore also counted without it."], "members": [{"member": "Ge, at the two atoms of one dimer (Ge–AsHC(CH₃)₃ and Ge–H)", "note": "Its own record lists a doubt.", "r²SCAN+rVV10": 1.01, "HSE06-D3(BJ)": 1.18, "rev-vdW-DF2": 1.0, "RPBE": 0.24}, {"member": "Si, at the two atoms of one dimer (Si–AsHC(CH₃)₃ and Si–H)", "note": "Its own record lists a doubt. In one of its states a bare dimer is flat, and the methods disagree on what that costs.", "r²SCAN+rVV10": 0.35, "HSE06-D3(BJ)": 0.51, "rev-vdW-DF2": 0.35, "RPBE": -0.45}], "agreement": {"margin": 0.03, "all methods but RPBE": {"on_each_member's_sign": {"agree": 2, "disagree": 0}, "on_each_pair's_order": {"agree": 1, "disagree": 0}}, "all methods": {"on_each_member's_sign": {"agree": 1, "disagree": 1}, "on_each_pair's_order": {"agree": 1, "disagree": 0}}, "HSE06-D3(BJ) against r²SCAN+rVV10": {"on_each_member's_sign": {"agree": 2, "disagree": 0}, "on_each_pair's_order": {"agree": 1, "disagree": 0}, "mean_difference": 0.165, "mean_absolute_difference_as_percent_of_the_mean_size": 24.3, "mean_absolute_difference_in_changes_between_members_as_percent_of_their_mean_size": 1.5}, "rev-vdW-DF2 against r²SCAN+rVV10": {"on_each_member's_sign": {"agree": 2, "disagree": 0}, "on_each_pair's_order": {"agree": 1, "disagree": 0}, "mean_difference": -0.005, "mean_absolute_difference_as_percent_of_the_mean_size": 0.7, "mean_absolute_difference_in_changes_between_members_as_percent_of_their_mean_size": 1.5}, "RPBE against r²SCAN+rVV10": {"on_each_member's_sign": {"agree": 1, "disagree": 1}, "on_each_pair's_order": {"agree": 1, "disagree": 0}, "mean_difference": -0.785, "mean_absolute_difference_as_percent_of_the_mean_size": 115.4, "mean_absolute_difference_in_changes_between_members_as_percent_of_their_mean_size": 4.5}}}]}